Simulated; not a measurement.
{"formula": "Th7Pb", "space_group": "Fm-3m", "property": "plasma frequency and Fermi velocity", "method": {"name": "r²SCAN", "program": "The DFT code and BoltzTraP2 26.3.1", "known_error": "In our tests on 28 metals, its plasma frequencies missed the measured ones by 13% in the median and were mostly too high, most of all in the magnets Fe and FeSn, at 1.7 and 2.6 times the measured."}, "notes": ["BoltzTraP2 interpolated the bands from 3654 irreducible k-points. The sums over the Fermi surface are at 300 K, without spin–orbit coupling. The plasma frequency is Drude's, unscreened. All electrons are taken to have one mean free path λ, which isn't calculated. Correlations that make electrons heavier are left out."], "values": {"plasma_frequency_eV": 4.24, "rms_fermi_velocity_1e5_m_per_s": 3.95, "resistivity_times_mean_free_path_1e-16_ohm_m2": 11.5}, "structure": {"cell": {"a": 9.995}, "sites": [["Th", "4a", 0, 0, 0], ["Th", "24d", 0, 0.25, 0.25], ["Pb", "4b", 0.5, 0.5, 0.5]], "relaxed_in": "r²SCAN", "starting_structure": "a calculated one from the Alexandria database"}, "ground_state": {"method": "r²SCAN", "program": "dft", "energy_above_hull_meV_per_atom": 44, "magnetic_order": "none"}, "notes_on_the_results": {"notes": ["On their own k-mesh, these sums have 1.38 states per eV and atom at the Fermi level."]}, "run_times": {"this_property": ["r²SCAN single point with band energies, 3 runs (8 atoms, 6×6×6 k-mesh): from 19 s (bands at 20 k-points) to 28 s (bands at 84 k-points) on 4 vCPUs (Intel Xeon), summing to 72 s.", "r²SCAN single point with band energies, 11 runs (8 atoms, 6×6×6 k-mesh): from 11 s (bands at 220 k-points) to 68 s (bands at 1,827 k-points) on 16 vCPUs, summing to 5.6 min.", "BoltzTraP2, band interpolation and Boltzmann transport, 6 runs (8 atoms, 9 bands): from 4 s (20 irreducible k-points) to 28 s (1,330 irreducible k-points) on 4 vCPUs (AMD EPYC), summing to 57 s.", "BoltzTraP2, band interpolation and Boltzmann transport (8 atoms, 9 bands, 3,654 irreducible k-points): 2.8 min on 32 vCPUs (Intel Xeon).", "Together these used 3.1 vCPU-hours."]}}